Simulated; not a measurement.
{"formula": "Co8RhS8", "space_group": "Fm-3m", "property": "Bader charges", "method": {"name": "r²SCAN, with Bader's analysis of the density", "program": "our DFT code", "known_error": "In our tests on over 100 crystals, our DFT code's and VASP's mean charges of an element differed by 0.01 e in the median, and by about 0.3 e at most, in perchlorates, where our DFT code's match a calculation with all the electrons."}, "notes": ["A Bader charge is not an oxidation state: in a salt it's usually smaller, and in an alloy it also counts how the atoms share the space.", "Our own script averages the atoms' charges, and gives any maximum of the density on a bond between two like atoms of a non-metal or metalloid to those atoms.", "Electrons between the atoms, as in an electride, count as an atom's unless the density has a maximum there.", "The remaining notes are on the crystal's structure and ground state.", "r²SCAN puts the magnetic metals Cr, Fe and Co too low in energy beside many of their compounds, so this crystal's energy above the hull may be too high."], "caution": "The crystal's structure or ground state is in some doubt; see the notes after the results.", "structure": {"cell": {"a": 9.83}, "sites": [["Co", "32f", 0.3739, 0.3739, 0.3739], ["Rh", "4a", 0, 0, 0], ["S", "8c", 0.25, 0.25, 0.25], ["S", "24e", 0.2438, 0, 0]], "relaxed_in": "r²SCAN", "starting_structure": "a calculated one from the Materials Project"}, "values": {"mean_charges_e": {"Co": 0.52, "Rh": 0.49, "S": -0.58}, "mean_basin_volumes_Å3": {"Co": 10.5, "Rh": 14.8, "S": 17.3}}, "ground_state": {"method": "r²SCAN", "program": "our DFT code", "energy_above_hull_meV_per_atom": 12, "magnetic_order": "antiferromagnetic", "kind_of_order_is_decided_in_this_method": false}, "notes_on_the_results": {"notes": ["The remaining notes are on the crystal's structure and ground state.", "The magnetic order is undecided, since the lowest states are too close to rank with confidence. DFT often gives a metal weak moments that the real one lacks, so this one's may not be real."]}, "run_times": {"this_property": ["Our DFT code, r²SCAN single point with Bader charges (17 atoms, 7×7×7 k-mesh, spin-polarised): 68 s on 16 vCPUs (AMD EPYC)."]}}